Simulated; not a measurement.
{"formula": "HfNb5C4", "space_group": "C2/m", "property": "surface energy and work function", "of": {"face": "(1 0 0)", "termination": "Nb2C, with HfNbC2 at 2.24 Å beneath it as cut"}, "method": {"name": "r²SCAN on a slab", "program": "dft", "known_error": "In our r²SCAN tests, work functions were 0.2 eV too low on average and up to 0.7 (37 faces of 16 crystals), and five elements' mean surface energies within 21% of measurement; compounds' are untested."}, "notes": ["The surface stress is rough: in our test on one face of a metal, it went from 0.8 to 1.9 N/m with the mesh and the thickness.", "The cut breaks 40.0 Nb–Nb (3.09 to 3.19 Å) and 10.0 Nb–C (2.22 Å) bonds per nm², for the two new faces together.", "The slab is bare and stoichiometric. A learned potential (PET-OMat) chose its cut and starting positions, from which r²SCAN relaxed it. A reconstruction may have been missed, and no other thickness was tried.", "The values leave out spin–orbit coupling."], "values": {"surface_energy_J_per_m2": 2.26, "work_function_eV": 4.2, "tensile_surface_stress_averaged_over_directions_N_per_m": 2.1, "outer_atoms_move_out_from_slab_middle_A": {"Nb": -0.1, "C": 0.07}}, "structure": {"cell": {"a": 13.793, "b": 3.156, "c": 6.337, "beta": 104.3}, "sites": [["Hf", "2a", 0, 0, 0], ["Nb", "2c", 0, 0, 0.5], ["Nb", "4i", 0.332, 0, 0.6741], ["Nb", "4i", 0.3348, 0, 0.1543], ["C", "4i", 0.1693, 0, 0.088], ["C", "4i", 0.4956, 0, 0.7403]], "relaxed_in": "r²SCAN", "starting_structure": "a calculated one from the Alexandria database", "slab": {"atoms": 20, "thickness_A": 13.4, "surface_cell": {"a": 3.16, "b": 6.34, "gamma": 90.0}}}, "ground_state": {"method": "r²SCAN", "program": "dft", "energy_above_hull_meV_per_atom": 70, "magnetic_order": "none"}, "run_times": {"this_property": ["The learned potential PET-OMat, first guess at the structure, which DFT may not use (10 atoms): 11 s on 4 vCPUs (AMD EPYC).", "The learned potential PET-OMat, screening and relaxations of candidate slabs, 4 runs (at most 112 atoms): from 41 s (1 face) to 5.3 min (17 faces) on 16 vCPUs, summing to 8.5 min.", "r²SCAN relaxation in a fixed cell, 4 runs (cell with vacuum): from 62 s (20 atoms, 72 k-points, 5 steps) to 2.4 min (60 atoms, 36 k-points, 5 steps) on 16 vCPUs, summing to 5.8 min.", "r²SCAN single point, 6 runs: from 17 s (20 atoms, 162 k-points, cell with vacuum) to 1.7 min (60 atoms, 72 k-points, cell with vacuum) on 16 vCPUs (AMD EPYC), summing to 5.1 min.", "r²SCAN single point (10 atoms, 1,620 k-points): 74 s on 4 vCPUs (Intel Xeon 6975P-C).", "r²SCAN single point (20 atoms, 792 k-points): 33 s on 16 vCPUs (AMD EPYC).", "Together these used 5.4 vCPU-hours.", "These runs were for 4 cuts of its faces together."]}}